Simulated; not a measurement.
{"title": "Cl* + H* → HCl(g), at two neighbouring rebonded atoms at a step's foot (Si–Cl and Si–H) on otherwise Cl-covered Si(001)-2×1 with rebonded SB steps", "sort": "recombinative desorption", "process": "epitaxy on Si from the vapour, or its doping, pretreatment or contamination", "equation": "Cl* + H* → HCl(g)", "surface": "Cl-covered Si(001)-2×1 with rebonded SB steps: a strip of the top layer, three dimers long, that repeats every eight surface spacings. The steps cross its dimer rows, and the lower terrace's first atoms are bonded to their edges. Each dangling bond bears Cl, except at the reacting site. The site is two neighbouring rebonded atoms at a step's foot (Si and Si), of which the first bears Cl and the second H. In the equation, * marks a group on the surface.", "series": [{"series": "recombinative desorption, as the face changes (reaction: Cl* + H* → HCl(g); crystal: Si; cover of the other sites: Cl)", "what_changes": "the face", "here": "(001)-2×1 with rebonded SB steps, at two neighbouring rebonded atoms at a step's foot (Si–Cl and Si–H)"}, {"series": "recombinative desorption, as the cover of the other sites changes (reaction: Cl* + H* → HCl(g); crystal: Si; face: (001)-2×1 with rebonded SB steps; at two neighbouring rebonded atoms at a step's foot (Si–Cl and Si–H))", "what_changes": "the cover of the other sites", "here": "Cl"}, {"series": "recombinative desorption, as the reaction changes (crystal: Si; face: (001)-2×1 with rebonded SB steps; cover of the other sites: Cl; site: two neighbouring rebonded atoms at a step's foot)", "what_changes": "the reaction", "here": "Cl* + H* → HCl(g), at two neighbouring rebonded atoms at a step's foot (Si–Cl and Si–H)"}, {"series": "recombinative desorption, as the site's atoms change (reaction: Cl* + H* → HCl(g); crystal: Si; face: (001)-2×1 with rebonded SB steps; cover of the other sites: Cl; site: two neighbouring rebonded atoms at a step's foot)", "what_changes": "the site's atoms", "here": "at two neighbouring rebonded atoms at a step's foot (Si–Cl and Si–H)"}], "method": {"slab": "The slab has 7 atomic layers, and was built at the bulk's r²SCAN+rVV10 lattice constants. Its lowest two layers are held, as is the underside's ending of H. The top's reconstruction and cover were chosen, and weren't tested against others. For this record DFT relaxed all but the 128 held atoms of the slab's 296 (Si₂₀₄H₆₅Cl₂₇), in a periodic cell of 15.37 by 30.75 Å at 90° (4.73 nm²) that is 22.5 Å high.", "dft": "Plane-wave PAW DFT in our DFT code, with a cutoff of 510 eV (around which the plane waves fade out), the single k-point (0.25, 0.25), Gaussian smearing of 0.02 eV and a dipole correction. Each gas is one molecule in a box, at the same cutoff. Structures were converged on r²SCAN+rVV10's own forces, to 0.03 eV/Å unless a doubt says otherwise, by our optimiser, in which a learned potential only chooses the next point. Each energy is then a single point with a search for lower electronic states, magnetic ones included. The values in HSE06-D3(BJ), rev-vdW-DF2 and RPBE are such single points on r²SCAN+rVV10's structures, and not those methods' own minima or saddles. RPBE has no dispersion term, so can put a state that dispersion binds, as it does a large adsorbed molecule, far too high.", "search": "Paths were searched with the potential PET-MAD (PET-MAD-S 1.6, learned from r²SCAN without spin), with D3(BJ) added. From 1 choice of reacting atoms it relaxed 95 poses with the bonds half made, tried to climb from 1 of them to saddles, and drove the bonds from 10 other starts, and found 10 paths, repeats included. One of the lowest paths was then tried in DFT. Each saddle has a negative curvature in DFT, and was followed down on both sides. A lower path, or another reaction altogether, may exist.", "clusters": "A value “on a cluster” is the slab's in HSE06-D3(BJ), plus the named method's less HSE06-D3(BJ)'s on H15ClSi9, which is cut from each structure around the reacting atoms, with H on its 14 cut bonds. A gas is its own cluster. Those runs are our DFT code's, all-electron and scalar-relativistic, with the functionals in x2c-TZVPPall with added diffuse functions, and with no counterpoise correction. CCSD(T) is on restricted Hartree–Fock orbitals, with a frozen core and frozen natural orbitals, in x2c-TZVPPall, and MP2 adds the step to x2c-QZVPPall with diffuse functions, without extrapolating. Whatever the cluster leaves out, such as most of a molecule's binding by dispersion, stays the hybrid's. As a test of the cut, the change from r²SCAN+rVV10 to HSE06-D3(BJ) in the barrier differs by 0.04 eV between cluster and slab, or 1% of that value.", "zero_point_terms": "They are harmonic, from the vibrations of 9 atoms at and around the reacting bonds, with all the others held. Each is for r²SCAN+rVV10's own states, and needn't suit a method whose value is between others."}, "known_errors": ["This sort of step missed our check against measurements. Against 6 measured barriers to the desorption of H₂ from Si, Ge and diamond, and of HCl and HBr from Ge, with zero-point terms added and the lowest of our mechanisms for each, r²SCAN+rVV10 was off by 0.33 eV on average (15% of their mean size), and too high in 4. On the same structures the error was 0.34 eV (15%) in HSE06-D3(BJ), 0.43 eV (19%) in rev-vdW-DF2, 0.49 eV (21%) in RPBE. Of 8 differences over 0.3 eV between those cases, r²SCAN+rVV10 had the right sign in 8, and was off by 0.63 eV (39%) on average. Most of the references rest on desorption peaks with an assumed prefactor, and are uncertain by about 15%. The largest misses, on diamond, are each for one mechanism. ", "In 94 random steps of this kind, a second search with two to four times the tries found a path more than 0.1 eV lower, or one with no barrier, in 6, where barriers averaged 1.0 eV. Six slower ones hadn't ended, and neither search can find a mechanism that wasn't among its routes.", "On our structures, mostly of non-metals, VASP's single points repeated 133 of r²SCAN+rVV10's barriers to 0.008 eV on average (1% of their mean size), and 159 reaction energies to 0.012 eV (1%). A finer k-mesh moved such values by under 0.01 eV on average (under 1%), and by 0.17 eV at most.", "Energies are electronic ones, extrapolated to no smearing, with no zero-point, thermal or entropy terms and no spin–orbit coupling. They hold for this slab and coverage, and the slab's size wasn't varied for this case."], "doubts": ["Some of these results are doubtful; see the notes after them."], "reacting_bonds": {"site_and_mechanism": "the two groups join and leave", "bonds_to_form": ["Cl296–H295"], "bonds_to_break": ["Si24–H295"], "bonds_free_to_break_or_stay": ["Si23–Cl296"]}, "outcome": "One saddle was found on the path. The path's largest rise is from the surface before the step to the products apart.", "values": [{"quantity": "barrier", "definition": "The energy of the saddle less that of the surface before the step.", "eV": {"r²SCAN+rVV10": 2.97, "CCSD(T) on a cluster": 3.0, "HSE06-D3(BJ)": 2.89, "rev-vdW-DF2": 2.67, "RPBE": 2.71, "ωB97M-V on a cluster": 2.97}, "agreement": "The slab's 3 methods with dispersion span 0.30 eV, or 10% of r²SCAN+rVV10's value.", "zero_point_term_to_add_eV": {"r²SCAN+rVV10": -0.05}}, {"quantity": "reverse barrier", "definition": "The energy of the saddle less that of the path's end.", "eV": {"r²SCAN+rVV10": 0.05, "CCSD(T) on a cluster": 0.05, "HSE06-D3(BJ)": 0.05, "rev-vdW-DF2": 0.07, "RPBE": 0.04, "ωB97M-V on a cluster": 0.05}, "agreement": "The slab's 3 methods with dispersion span 0.02 eV.", "zero_point_term_to_add_eV": {"r²SCAN+rVV10": -0.01}}, {"quantity": "largest rise", "definition": "Each method's own largest rise from one state to a later one, between the reactants and the products, among the states that it calculated. In r²SCAN+rVV10 it's from the surface before the step to the products apart.", "eV": {"r²SCAN+rVV10": 3.15, "CCSD(T) on a cluster": null, "HSE06-D3(BJ)": 3.13, "rev-vdW-DF2": 3.08, "RPBE": 2.71, "ωB97M-V on a cluster": null}, "agreement": "The slab's 3 methods with dispersion span 0.07 eV, or 2% of r²SCAN+rVV10's value.", "zero_point_term_to_add_eV": {"r²SCAN+rVV10": -0.08}}, {"quantity": "reaction energy", "definition": "The energy of the products apart less that of the surface before the step. It's negative where the step releases energy. The surface after is the lowest of 3 relaxed forms.", "eV": {"r²SCAN+rVV10": 3.15, "CCSD(T) on a cluster": null, "HSE06-D3(BJ)": 3.13, "rev-vdW-DF2": 3.08, "RPBE": 2.7, "ωB97M-V on a cluster": null}, "agreement": "The slab's 3 methods with dispersion agree on the sign, and span 0.07 eV, or 2% of r²SCAN+rVV10's value. RPBE, without dispersion, has the same sign as r²SCAN+rVV10.", "zero_point_term_to_add_eV": {"r²SCAN+rVV10": -0.08}}, {"quantity": "reaction energy before anything leaves", "definition": "The energy of the path's end less that of the surface before the step.", "eV": {"r²SCAN+rVV10": 2.92, "CCSD(T) on a cluster": 2.95, "HSE06-D3(BJ)": 2.85, "rev-vdW-DF2": 2.6, "RPBE": 2.67, "ωB97M-V on a cluster": 2.92}, "agreement": "The slab's 3 methods with dispersion agree on the sign, and span 0.32 eV, or 11% of r²SCAN+rVV10's value. RPBE, without dispersion, has the same sign as r²SCAN+rVV10.", "zero_point_term_to_add_eV": {"r²SCAN+rVV10": -0.04}}, {"quantity": "desorption energy of what leaves", "definition": "The energy of the products apart less that of the path's end. It includes the surface's relaxation afterwards, and no barrier to it was searched for.", "eV": {"r²SCAN+rVV10": 0.22, "CCSD(T) on a cluster": null, "HSE06-D3(BJ)": 0.28, "rev-vdW-DF2": 0.48, "RPBE": 0.04, "ωB97M-V on a cluster": null}, "agreement": "The slab's 3 methods with dispersion agree on the sign, and span 0.26 eV, or 118% of r²SCAN+rVV10's value. RPBE, without dispersion, has the same sign as r²SCAN+rVV10.", "zero_point_term_to_add_eV": {"r²SCAN+rVV10": -0.04}}], "rate_constants": {"about": "log₁₀ of rates in s⁻¹ over one saddle at one site, by harmonic transition-state theory. Each takes its method's energies, and r²SCAN+rVV10's quantum vibrations of the atoms that the zero-point terms cover, with those under 50 cm⁻¹ raised to that. The spread is that of the methods with dispersion. It isn't the whole error, since tunnelling, other paths, anharmonic motion and the other atoms' entropy are left out. None is given where a barrier is too low for the theory, or from a molecule that the method binds by under 3kT. They haven't been checked against measurements, and aren't rates of growth or etching.", "tables": [{"of": "From the surface before the step over the saddle. The products lie above this saddle, so the whole step can be far slower.", "rates": [{"celsius": 400, "log10_per_second": {"r²SCAN+rVV10": -8.0, "CCSD(T) on a cluster": -8.2, "HSE06-D3(BJ)": -7.4, "rev-vdW-DF2": -5.7, "RPBE": -6.0, "ωB97M-V on a cluster": -8.0}, "spread_in_decades": 2.5}, {"celsius": 600, "log10_per_second": {"r²SCAN+rVV10": -2.9, "CCSD(T) on a cluster": -3.1, "HSE06-D3(BJ)": -2.4, "rev-vdW-DF2": -1.1, "RPBE": -1.3, "ωB97M-V on a cluster": -2.9}, "spread_in_decades": 2.0}, {"celsius": 800, "log10_per_second": {"r²SCAN+rVV10": 0.4, "CCSD(T) on a cluster": 0.2, "HSE06-D3(BJ)": 0.7, "rev-vdW-DF2": 1.8, "RPBE": 1.6, "ωB97M-V on a cluster": 0.3}, "spread_in_decades": 1.6}, {"celsius": 1000, "log10_per_second": {"r²SCAN+rVV10": 2.6, "CCSD(T) on a cluster": 2.4, "HSE06-D3(BJ)": 2.9, "rev-vdW-DF2": 3.7, "RPBE": 3.6, "ωB97M-V on a cluster": 2.6}, "spread_in_decades": 1.3}]}]}, "notes": ["CCSD(T) on a cluster gave no energy for the surface after the step. A closed shell or a doublet on the cluster can't stand for the slab's spin.", "ωB97M-V on a cluster gave no energy for the surface after the step. A closed shell or a doublet on the cluster can't stand for the slab's spin."], "states": {"about": "All of these are r²SCAN+rVV10's, unless a key names another method. An atom's number is its place in the cell, and a bonded neighbour is any atom within about 1.3 times the sum of the covalent radii, which at a saddle can be a mere contact. Energies count from the surface before the step, with any arriving gas far away. An imaginary wavenumber is from DFT's curvature along a direction that the optimiser's model gave, so its size is a lower limit. Stiff vibrations are the harmonic ones above 1300 cm⁻¹, of the atoms around the reacting bonds alone. Bader's charges are left out where their basins were doubtful, and on a slab with covalent bonds between like atoms, where their signs can mislead. Löwdin's are on another scale, and are too positive by the electrons that their orbitals miss, as their mean shows. Atoms' moments are Hirshfeld's. A slab's gap and edges are those of the whole thin slab at its k-points, surface states and underside included, so they aren't the material's own. Those points omit Γ, so they can overstate even the slab's gap, and serve only to compare states. Where a molecule has no bound empty level, its LUMO is a state of its box. The dipole is the whole cell's, and is positive where its positive end is on top.", "in_order": [{"state": "the surface before the step", "is": "a minimum", "energy_eV": 0.0, "lengths_Å": {"Cl296–H295": 3.77, "Si24–H295": 1.49, "Si23–Cl296": 2.07}, "stiff_vibrations_per_cm": [2188], "bonded_neighbours_Å": {"Si23": "Cl296 2.07, Si55 2.38, Si54 2.40, Si27 2.51", "Si24": "H295 1.49, Si55 2.38, Si56 2.40, Si28 2.50", "H295": "Si24 1.49", "Cl296": "Si23 2.07"}, "loewdin_charges_e": {"Si23": 0.4, "Si24": 0.19, "H295": -0.02, "Cl296": -0.21, "mean of all atoms": 0.04}, "gap_eV": {"r²SCAN+rVV10": 1.32, "HSE06-D3(BJ)": 1.77}, "band_edges_from_the_vacuum_eV": {"r²SCAN+rVV10": {"highest_filled": -6.19, "lowest_empty": -4.87}, "HSE06-D3(BJ)": {"highest_filled": -6.51, "lowest_empty": -4.74}}, "dipole_e_Å": -2.1}, {"state": "the path's start", "is": "a minimum", "energy_eV": 0.0, "lengths_Å": {"Cl296–H295": 3.77, "Si24–H295": 1.49, "Si23–Cl296": 2.07}}, {"state": "the saddle", "is": "a saddle", "energy_eV": 2.97, "lengths_Å": {"Cl296–H295": 1.29, "Si24–H295": 3.76, "Si23–Cl296": 2.54}, "angles_deg": {"Si24–H295–Cl296": 100, "Si23–Cl296–H295": 97}, "imaginary_wavenumber_per_cm": 257, "stiff_vibrations_per_cm": [2810], "bonded_neighbours_Å": {"Si23": "Si55 2.36, Si54 2.38, Si27 2.49, Cl296 2.54", "Si24": "Si55 2.42, Si56 2.44, Si28 2.60", "H295": "Cl296 1.29", "Cl296": "H295 1.29, Si23 2.54"}, "loewdin_charges_e": {"Si23": 0.26, "Si24": -0.17, "H295": 0.3, "Cl296": 0.05, "mean of all atoms": 0.04}, "gap_eV": {"r²SCAN+rVV10": 0.84, "HSE06-D3(BJ)": 1.23}, "dipole_e_Å": -1.89}, {"state": "the path's end", "is": "a minimum", "energy_eV": 2.92, "lengths_Å": {"Cl296–H295": 1.32, "Si24–H295": 4.55, "Si23–Cl296": 2.51}, "stiff_vibrations_per_cm": [2478], "bonded_neighbours_Å": {"Si23": "Si55 2.36, Si54 2.37, Si27 2.52, Cl296 2.51", "Si24": "Si55 2.42, Si56 2.44, Si28 2.60", "H295": "Cl296 1.32", "Cl296": "H295 1.32, Si23 2.51"}, "loewdin_charges_e": {"Si23": 0.27, "Si24": -0.15, "H295": 0.27, "Cl296": 0.04, "mean of all atoms": 0.04}, "gap_eV": {"r²SCAN+rVV10": 0.81, "HSE06-D3(BJ)": 1.2}, "dipole_e_Å": -1.9}, {"state": "the surface after the step", "is": "a minimum", "bonded_neighbours_Å": {"Si23": "Si55 2.37, Si54 2.38, Si27 2.50", "Si24": "Si55 2.37, Si56 2.38, Si28 2.50"}, "loewdin_charges_e": {"Si23": 0.07, "Si24": 0.07, "mean of all atoms": 0.04}, "moments_muB": {"cell": 0.0, "Si24": 0.59, "Si23": -0.59}, "gap_eV": {"r²SCAN+rVV10": 1.15, "HSE06-D3(BJ)": 1.53}, "band_edges_from_the_vacuum_eV": {"r²SCAN+rVV10": {"highest_filled": -6.02, "lowest_empty": -4.86}, "HSE06-D3(BJ)": {"highest_filled": -6.26, "lowest_empty": -4.73}}, "dipole_e_Å": -2.06}, {"state": "the leaving gas", "is": "a molecule of HCl", "lengths_Å": {"Cl296–H295": 1.28}, "stiff_vibrations_per_cm": [2974], "bonded_neighbours_Å": {"H295": "Cl296 1.28", "Cl296": "H295 1.28"}, "loewdin_charges_e": {"H295": 0.28, "Cl296": -0.19, "mean of all atoms": 0.05}, "homo_lumo_gap_eV": {"r²SCAN+rVV10": 7.77, "HSE06-D3(BJ)": 8.29}}]}, "structures": {"about": "Positions in Å of the reacting groups and the atoms that hold them, with the vacuum along +z. The slab is periodic in its plane, so two bonded atoms may be printed a cell apart. The minima and saddles are r²SCAN+rVV10's.", "the path's start": "Si23 7.72 10.63 13.73; Si24 11.51 10.62 13.75; Si27 7.74 13.13 13.58; Si28 11.48 13.12 13.58; Si54 5.77 9.87 12.55; Si55 9.62 9.85 12.52; Si56 13.44 9.88 12.55; H295 11.50 10.13 15.16; Cl296 7.77 9.94 15.68", "the saddle": "Si23 7.77 10.68 13.43; Si24 11.52 10.49 14.10; Si27 7.74 13.17 13.56; Si28 11.48 13.05 13.62; Si54 5.74 9.85 12.51; Si55 9.79 9.84 12.54; Si56 13.35 9.89 12.60; H295 8.53 8.76 15.59; Cl296 7.77 9.78 15.81", "the path's end": "Si23 7.77 10.63 13.45; Si24 11.53 10.49 14.11; Si27 7.74 13.15 13.58; Si28 11.48 13.04 13.62; Si54 5.74 9.85 12.51; Si55 9.79 9.84 12.54; Si56 13.35 9.89 12.59; H295 7.74 8.32 15.42; Cl296 7.74 9.60 15.74"}, "notes_on_the_results": {"doubts": ["At the saddle none of the step's own bonds is clearly forming or breaking: each is either well beyond a bond's length or little changed by the unstable mode, in which H295 moves most. So it's either a very loose saddle or that of another motion on the way, such as a group's turning. Values that rest on it are this path's, and a better path may lie lower."]}, "run_times": ["relaxations with the learned potential PET-MAD and D3(BJ) (296 atoms): 37 s on 8 vCPUs (Intel Xeon).", "search for the step's paths with the learned potential PET-MAD and D3(BJ) (296 atoms): 2,866 s on 16 vCPUs (Intel Xeon).", "r²SCAN+rVV10 relaxation in our DFT code, with the learned potential PET-MAD choosing the steps, 4 runs (294 to 296 atoms): 171 to 492 s each on 16 vCPUs (AMD EPYC, Intel Xeon).", "a run of our DFT code that needed more memory, 6 runs (294 to 296 atoms): 204 to 599 s each on 16 vCPUs (AMD EPYC, Intel Xeon).", "r²SCAN+rVV10 single point in our DFT code, with a search for lower electronic states, 11 runs (294 to 296 atoms): 156 to 1,242 s each on 32 vCPUs (AMD EPYC, Intel Xeon).", "r²SCAN+rVV10 search for saddles and their ends in our DFT code, with the learned potential PET-MAD choosing the steps (296 atoms): 1,949 s on 32 vCPUs (AMD EPYC).", "r²SCAN+rVV10 relaxation in our DFT code, with the learned potential PET-MAD choosing the steps, 3 runs (294 atoms): 851 to 1,036 s each on 32 vCPUs (AMD EPYC, Intel Xeon).", "r²SCAN+rVV10 relaxation of a molecule in our DFT code, with the learned potential PET-MAD choosing the steps (2 atoms): 34 s on 8 vCPUs (Intel Xeon).", "r²SCAN+rVV10 single point of a molecule in our DFT code, with a search for lower electronic states (2 atoms): 31 s on 8 vCPUs (Intel Xeon).", "rev-vdW-DF2 single point of a molecule in our DFT code, with a search for lower electronic states (2 atoms): 17 s on 8 vCPUs (AMD EPYC).", "RPBE single point of a molecule in our DFT code, with a search for lower electronic states (2 atoms): 18 s on 8 vCPUs (Intel Xeon).", "HSE06-D3(BJ) single point of a molecule in our DFT code, with a search for lower electronic states (2 atoms): 26 s on 8 vCPUs (Intel Xeon).", "rev-vdW-DF2 single point in our DFT code, with a search for lower electronic states (296 atoms): 180 s on 32 vCPUs (AMD EPYC).", "RPBE single point in our DFT code, with a search for lower electronic states (296 atoms): 284 s on 16 vCPUs (AMD EPYC).", "HSE06-D3(BJ) single point in our DFT code, with a search for lower electronic states (296 atoms): 47 s on one H200.", "rev-vdW-DF2 single points on 3 structures in our DFT code, with a search for lower electronic states (296 atoms): 1,009 s on 32 vCPUs (Intel Xeon).", "RPBE single points on 3 structures in our DFT code, with a search for lower electronic states (296 atoms): 567 s on 32 vCPUs (Intel Xeon).", "HSE06-D3(BJ) single points on 3 structures in our DFT code, with a search for lower electronic states (296 atoms): 131 s on one H200.", "r²SCAN+rVV10 force constants by finite differences in our DFT code (294 atoms): 5,482 s on 32 vCPUs (Intel Xeon).", "r²SCAN+rVV10 force constants by finite differences in our DFT code, 3 runs (296 atoms): 2,557 to 2,818 s each on 16 vCPUs (AMD EPYC).", "r²SCAN+rVV10 force constants by finite differences in our DFT code (2 atoms): 32 s on 8 vCPUs (AMD EPYC).", "single points of a molecule or a capped cluster in HSE06-D3(BJ), ωB97M-V, r²SCAN+rVV10, in a triple-zeta basis, in our DFT code, 4 runs (2 to 25 atoms): 5 to 56 s each on 8 vCPUs (Intel Xeon).", "CCSD(T) of a molecule or a capped cluster in a triple-zeta basis, with MP2 in a quadruple-zeta one, in our DFT code, 3 runs (25 atoms): 105 to 314 s each on 32 vCPUs (AMD EPYC, Intel Xeon).", "CCSD(T) of a molecule or a capped cluster in a triple-zeta basis, with MP2 in a quadruple-zeta one, in our DFT code (2 atoms): 5 s on 8 vCPUs (Intel Xeon)."]}